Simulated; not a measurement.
{"series": "HBr splitting across the bonds of amorphous SiBCN with 8% H", "what_changes": "the bond", "about": "These values are gathered from the members' own records, and the series may have further members that aren't given here. A pair of members is compared in the methods that have both. The methods disagree on it if two put it in opposite orders, each by more than any stated margin, and it's otherwise too close to tell if one is within that margin. Signs are counted likewise. A percentage is null where the mean size is within the margin. Agreement between methods doesn't show that they're right.", "quantities": [{"quantity": "the lowest top over the free gas, in eV", "methods_and_checks": ["Plane-wave PAW DFT in VASP 6.6.1, at Γ, in periodic amorphous cells with no surface, which a learned potential quenched or annealed and DFT relaxed. The learned potential PET-MAD searched the bonds, and r²SCAN+rVV10 repeated a few. The other methods are single points at its structures. A molecule H–Y splits across a bond M–X, to give M–Y and X–H. It reacts, with no second one to help it, and energies have no zero-point term. A top is a path's highest saddle, and its barrier counts from the lowest minimum found before it, inside the film. A lowest value is among the few bonds that DFT repeated, and a typical one is a mean over about three near the potential's median. Energies over the free gas include the strain of making room in a cell of fixed volume, which a surface would spare, and which can outweigh the bonds' own energies in a dense film or for a large molecule. At a metal, Y usually ends among several cations, of which M is only one and needn't be the nearest, so a film's different bonds can give much the same products. In a silicate X may have no second Si, so that the reaction there cuts no bridge between two Si. These reactions missed our thin check against measurements: the lowest energies of reaction were about 1.1 eV (530%) too low, the measured ones lay between our lowest and typical ones, and one of three orders was wrong. In small molecules all four functionals put such tops about 0.2 eV (15%) under CCSD(T)'s, so their agreement doesn't bound the error. A typical value is also unsure by about 0.2 eV (11 to 27%), from the choice of bonds. In films with a metal, a harder search moved values by up to 0.4 eV (about half their size), and a large molecule's typical ones by far more."], "members": [{"member": "B–C", "note": "Of the 6 bonds studied, the molecule splits at another bond first at 4.", "r²SCAN+rVV10": 1.38, "r²SCAN": 1.76, "rev-vdW-DF2": 1.38, "PBE0-D3(BJ)": 1.26}, {"member": "B–N", "note": "Of the 6 bonds studied, the molecule falls apart with no barrier once it's put there at 1 and splits at another bond first at 2. The lowest start with no barrier lies about 0.6 eV under the free gas, in r²SCAN+rVV10."}, {"member": "Si–C", "note": "Of the 4 bonds studied, the molecule splits at another bond first at 3.", "r²SCAN+rVV10": 1.04, "r²SCAN": 1.4, "rev-vdW-DF2": 1.13, "PBE0-D3(BJ)": 0.95}, {"member": "Si–N", "note": "None is given, as at a bond that DFT didn't try or didn't finish the potential puts the path 6.5 eV or more under DFT's lowest. Of the 6 bonds studied, the molecule splits at another bond first at 5."}], "agreement": {"margin": 0.1, "all methods": {"on_each_member's_sign": {"agree": 2, "disagree": 0}, "on_each_pair's_order": {"agree": 1, "disagree": 0}}, "r²SCAN against r²SCAN+rVV10": {"on_each_member's_sign": {"agree": 2, "disagree": 0}, "on_each_pair's_order": {"agree": 1, "disagree": 0}, "mean_difference": 0.37, "mean_absolute_difference_as_percent_of_the_mean_size": 30.6, "mean_absolute_difference_in_changes_between_members_as_percent_of_their_mean_size": 5.9}, "rev-vdW-DF2 against r²SCAN+rVV10": {"on_each_member's_sign": {"agree": 2, "disagree": 0}, "on_each_pair's_order": {"agree": 1, "disagree": 0}, "mean_difference": 0.045, "mean_absolute_difference_as_percent_of_the_mean_size": 3.7, "mean_absolute_difference_in_changes_between_members_as_percent_of_their_mean_size": 26.5}, "PBE0-D3(BJ) against r²SCAN+rVV10": {"on_each_member's_sign": {"agree": 2, "disagree": 0}, "on_each_pair's_order": {"agree": 1, "disagree": 0}, "mean_difference": -0.105, "mean_absolute_difference_as_percent_of_the_mean_size": 8.7, "mean_absolute_difference_in_changes_between_members_as_percent_of_their_mean_size": 8.8}}}, {"quantity": "the barrier at the bond with the lowest top, in eV", "methods_and_checks": ["Plane-wave PAW DFT in VASP 6.6.1, at Γ, in periodic amorphous cells with no surface, which a learned potential quenched or annealed and DFT relaxed. The learned potential PET-MAD searched the bonds, and r²SCAN+rVV10 repeated a few. The other methods are single points at its structures. A molecule H–Y splits across a bond M–X, to give M–Y and X–H. It reacts, with no second one to help it, and energies have no zero-point term. A top is a path's highest saddle, and its barrier counts from the lowest minimum found before it, inside the film. A lowest value is among the few bonds that DFT repeated, and a typical one is a mean over about three near the potential's median. Energies over the free gas include the strain of making room in a cell of fixed volume, which a surface would spare, and which can outweigh the bonds' own energies in a dense film or for a large molecule. At a metal, Y usually ends among several cations, of which M is only one and needn't be the nearest, so a film's different bonds can give much the same products. In a silicate X may have no second Si, so that the reaction there cuts no bridge between two Si. These reactions missed our thin check against measurements: the lowest energies of reaction were about 1.1 eV (530%) too low, the measured ones lay between our lowest and typical ones, and one of three orders was wrong. In small molecules all four functionals put such tops about 0.2 eV (15%) under CCSD(T)'s, so their agreement doesn't bound the error. A typical value is also unsure by about 0.2 eV (11 to 27%), from the choice of bonds. In films with a metal, a harder search moved values by up to 0.4 eV (about half their size), and a large molecule's typical ones by far more."], "members": [{"member": "B–C", "note": "Of the 6 bonds studied, the molecule splits at another bond first at 4.", "r²SCAN+rVV10": 2.14, "r²SCAN": 2.16, "rev-vdW-DF2": 2.15, "PBE0-D3(BJ)": 2.03}, {"member": "B–N", "note": "Of the 6 bonds studied, the molecule falls apart with no barrier once it's put there at 1 and splits at another bond first at 2."}, {"member": "Si–C", "note": "Of the 4 bonds studied, the molecule splits at another bond first at 3.", "r²SCAN+rVV10": 1.6, "r²SCAN": 1.59, "rev-vdW-DF2": 1.68, "PBE0-D3(BJ)": 1.55}, {"member": "Si–N", "note": "None is given, as at a bond that DFT didn't try or didn't finish the potential puts the path 6.5 eV or more under DFT's lowest. Of the 6 bonds studied, the molecule splits at another bond first at 5."}], "agreement": {"margin": 0.1, "all methods": {"on_each_member's_sign": {"agree": 2, "disagree": 0}, "on_each_pair's_order": {"agree": 1, "disagree": 0}}, "r²SCAN against r²SCAN+rVV10": {"on_each_member's_sign": {"agree": 2, "disagree": 0}, "on_each_pair's_order": {"agree": 1, "disagree": 0}, "mean_difference": 0.005, "mean_absolute_difference_as_percent_of_the_mean_size": 0.8, "mean_absolute_difference_in_changes_between_members_as_percent_of_their_mean_size": 5.6}, "rev-vdW-DF2 against r²SCAN+rVV10": {"on_each_member's_sign": {"agree": 2, "disagree": 0}, "on_each_pair's_order": {"agree": 1, "disagree": 0}, "mean_difference": 0.045, "mean_absolute_difference_as_percent_of_the_mean_size": 2.4, "mean_absolute_difference_in_changes_between_members_as_percent_of_their_mean_size": 13.0}, "PBE0-D3(BJ) against r²SCAN+rVV10": {"on_each_member's_sign": {"agree": 2, "disagree": 0}, "on_each_pair's_order": {"agree": 1, "disagree": 0}, "mean_difference": -0.08, "mean_absolute_difference_as_percent_of_the_mean_size": 4.3, "mean_absolute_difference_in_changes_between_members_as_percent_of_their_mean_size": 11.1}}}, {"quantity": "the lowest energy of reaction, in eV", "methods_and_checks": ["Plane-wave PAW DFT in VASP 6.6.1, at Γ, in periodic amorphous cells with no surface, which a learned potential quenched or annealed and DFT relaxed. The learned potential PET-MAD searched the bonds, and r²SCAN+rVV10 repeated a few. The other methods are single points at its structures. A molecule H–Y splits across a bond M–X, to give M–Y and X–H. It reacts, with no second one to help it, and energies have no zero-point term. A top is a path's highest saddle, and its barrier counts from the lowest minimum found before it, inside the film. A lowest value is among the few bonds that DFT repeated, and a typical one is a mean over about three near the potential's median. Energies over the free gas include the strain of making room in a cell of fixed volume, which a surface would spare, and which can outweigh the bonds' own energies in a dense film or for a large molecule. At a metal, Y usually ends among several cations, of which M is only one and needn't be the nearest, so a film's different bonds can give much the same products. In a silicate X may have no second Si, so that the reaction there cuts no bridge between two Si. These reactions missed our thin check against measurements: the lowest energies of reaction were about 1.1 eV (530%) too low, the measured ones lay between our lowest and typical ones, and one of three orders was wrong. In small molecules all four functionals put such tops about 0.2 eV (15%) under CCSD(T)'s, so their agreement doesn't bound the error. A typical value is also unsure by about 0.2 eV (11 to 27%), from the choice of bonds. In films with a metal, a harder search moved values by up to 0.4 eV (about half their size), and a large molecule's typical ones by far more."], "members": [{"member": "B–C", "r²SCAN+rVV10": -1.42, "r²SCAN": -1.07, "rev-vdW-DF2": -1.22, "PBE0-D3(BJ)": -1.64}, {"member": "B–N", "note": "M and X stay bonded.", "r²SCAN+rVV10": -1.95, "r²SCAN": -1.54, "rev-vdW-DF2": -1.86, "PBE0-D3(BJ)": -2.14}, {"member": "Si–C", "note": "M and X stay bonded.", "r²SCAN+rVV10": -2.67, "r²SCAN": -2.3, "rev-vdW-DF2": -2.63, "PBE0-D3(BJ)": -2.86}, {"member": "Si–N", "r²SCAN+rVV10": -1.32, "r²SCAN": -0.93, "rev-vdW-DF2": -1.19, "PBE0-D3(BJ)": -1.54}], "agreement": {"margin": 0.1, "all methods": {"on_each_member's_sign": {"agree": 4, "disagree": 0}, "on_each_pair's_order": {"agree": 5, "disagree": 0, "too_close_to_tell": 1}}, "r²SCAN against r²SCAN+rVV10": {"on_each_member's_sign": {"agree": 4, "disagree": 0}, "on_each_pair's_order": {"agree": 5, "disagree": 0, "too_close_to_tell": 1}, "mean_difference": 0.38, "mean_absolute_difference_as_percent_of_the_mean_size": 20.7, "mean_absolute_difference_in_changes_between_members_as_percent_of_their_mean_size": 4.4}, "rev-vdW-DF2 against r²SCAN+rVV10": {"on_each_member's_sign": {"agree": 4, "disagree": 0}, "on_each_pair's_order": {"agree": 5, "disagree": 0, "too_close_to_tell": 1}, "mean_difference": 0.115, "mean_absolute_difference_as_percent_of_the_mean_size": 6.3, "mean_absolute_difference_in_changes_between_members_as_percent_of_their_mean_size": 11.4}, "PBE0-D3(BJ) against r²SCAN+rVV10": {"on_each_member's_sign": {"agree": 4, "disagree": 0}, "on_each_pair's_order": {"agree": 5, "disagree": 0, "too_close_to_tell": 1}, "mean_difference": -0.205, "mean_absolute_difference_as_percent_of_the_mean_size": 11.1, "mean_absolute_difference_in_changes_between_members_as_percent_of_their_mean_size": 2.6}}}, {"quantity": "a typical energy of reaction, in eV", "methods_and_checks": ["Plane-wave PAW DFT in VASP 6.6.1, at Γ, in periodic amorphous cells with no surface, which a learned potential quenched or annealed and DFT relaxed. The learned potential PET-MAD searched the bonds, and r²SCAN+rVV10 repeated a few. The other methods are single points at its structures. A molecule H–Y splits across a bond M–X, to give M–Y and X–H. It reacts, with no second one to help it, and energies have no zero-point term. A top is a path's highest saddle, and its barrier counts from the lowest minimum found before it, inside the film. A lowest value is among the few bonds that DFT repeated, and a typical one is a mean over about three near the potential's median. Energies over the free gas include the strain of making room in a cell of fixed volume, which a surface would spare, and which can outweigh the bonds' own energies in a dense film or for a large molecule. At a metal, Y usually ends among several cations, of which M is only one and needn't be the nearest, so a film's different bonds can give much the same products. In a silicate X may have no second Si, so that the reaction there cuts no bridge between two Si. These reactions missed our thin check against measurements: the lowest energies of reaction were about 1.1 eV (530%) too low, the measured ones lay between our lowest and typical ones, and one of three orders was wrong. In small molecules all four functionals put such tops about 0.2 eV (15%) under CCSD(T)'s, so their agreement doesn't bound the error. A typical value is also unsure by about 0.2 eV (11 to 27%), from the choice of bonds. In films with a metal, a harder search moved values by up to 0.4 eV (about half their size), and a large molecule's typical ones by far more."], "members": [{"member": "B–C", "note": "It's over 3 bonds. The potential found a path of this reaction's own at only 2 of 24 random bonds.", "r²SCAN+rVV10": 0.54, "r²SCAN": 0.92, "rev-vdW-DF2": 0.66, "PBE0-D3(BJ)": 0.34}, {"member": "B–N", "note": "It's over 3 bonds. The potential found a path of this reaction's own at only 5 of 24 random bonds. M and X stay bonded at 2 of them.", "r²SCAN+rVV10": 0.28, "r²SCAN": 0.7, "rev-vdW-DF2": 0.24, "PBE0-D3(BJ)": -0.06}, {"member": "Si–C", "note": "It's over 2 bonds. The potential found a path of this reaction's own at only 1 of 24 random bonds.", "r²SCAN+rVV10": -0.84, "r²SCAN": -0.48, "rev-vdW-DF2": -0.87, "PBE0-D3(BJ)": -1.11}, {"member": "Si–N", "note": "It's over 3 bonds. The potential found a path of this reaction's own at only 4 of 24 random bonds. M and X stay bonded at 2 of them.", "r²SCAN+rVV10": 3.67, "r²SCAN": 4.07, "rev-vdW-DF2": 3.35, "PBE0-D3(BJ)": 3.25}], "agreement": {"margin": 0.1, "all methods": {"on_each_member's_sign": {"agree": 3, "disagree": 0, "too_close_to_tell": 1}, "on_each_pair's_order": {"agree": 6, "disagree": 0}}, "r²SCAN against r²SCAN+rVV10": {"on_each_member's_sign": {"agree": 4, "disagree": 0}, "on_each_pair's_order": {"agree": 6, "disagree": 0}, "mean_difference": 0.39, "mean_absolute_difference_as_percent_of_the_mean_size": 29.3, "mean_absolute_difference_in_changes_between_members_as_percent_of_their_mean_size": 1.5}, "rev-vdW-DF2 against r²SCAN+rVV10": {"on_each_member's_sign": {"agree": 4, "disagree": 0}, "on_each_pair's_order": {"agree": 6, "disagree": 0}, "mean_difference": -0.0675, "mean_absolute_difference_as_percent_of_the_mean_size": 9.6, "mean_absolute_difference_in_changes_between_members_as_percent_of_their_mean_size": 9.6}, "PBE0-D3(BJ) against r²SCAN+rVV10": {"on_each_member's_sign": {"agree": 3, "disagree": 0, "too_close_to_tell": 1}, "on_each_pair's_order": {"agree": 6, "disagree": 0}, "mean_difference": -0.307, "mean_absolute_difference_as_percent_of_the_mean_size": 23.1, "mean_absolute_difference_in_changes_between_members_as_percent_of_their_mean_size": 5.3}}}]}